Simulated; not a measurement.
{"property": "how strain changes a hop's barrier", "host": "diamond", "formula": "C", "defect": "an interstitial H", "symbol": "H_i", "method": "Plane-wave PAW DFT, in a supercell of 256 sites with one k-point away from Γ, Gaussian smearing of 0.01 eV and no symmetry, at 0 K and without vibrations, dispersion or spin–orbit coupling. The starts are the lowest form and the highest saddle of the lowest path for long-range travel that a search with elastic bands had found in r²SCAN, without strain and with an older build. r²SCAN relaxed the atoms to 0.005 eV/Å without strain, and to 0.01 at each strain of the series. The saddle, to twice those forces, came from a minimum-mode search that tested its curvature and order once but not its ends, and was mostly followed by relaxations across that mode and our own Newton steps along it. HSE06 and PBEsol each moved the atoms again, without strain. Each method has its own lattice and elastic constants, and its cutoff's middle is 570 eV in r²SCAN, 510 eV in HSE06 and 510 eV in PBEsol. Each relaxed cell was searched for lower electronic states. A strained one starts from the unstrained structure and magnetic order, so another form may come lower under strain. Dipoles come from the stress less the perfect supercell's, averaged over the defect's own symmetry. Charged formation energies have Kumagai and Oba's correction, with r²SCAN's static permittivity and its slope in the strain. Their dipoles take the band edge's own slope, in place of the program's estimated offset. A barrier is a plain difference of energies.", "known_error": "This kind missed its check against measurements. The main methods missed five measured migration volumes, all small, by 93% of their mean size on average. Only one was in a host with a gap, germanium, where r²SCAN has the right sign but over twice the size. No saddle's anisotropy was checked. A migration volume can depend on the supercell's size, mostly in oxides and Ge. In r²SCAN a larger supercell changed 13 of 77 migration volumes by over 10% and 0.5 Å³, with a median of 19% among those. Ten of them were among the 32 in oxides, and two among the five in Ge.", "definitions": "Strain and stress are positive in tension. The conventional cell's a lies along x and its b in the plane of x and y, and tensors are listed as xx, yy, zz, yz, xz and xy. The elastic dipole is minus the formation energy's slope in the strain, with the atoms' chemical potentials fixed. The relaxation volume is that energy's slope in the pressure, where 1 Å³ is 6.24 meV/GPa. It's the crystal's change of volume at a fixed number of sites. An atom's listed neighbours are only its nearest, and may leave out bonds that are over about a tenth longer. A charged defect's values depend on where its electrons go, and have the Fermi level tied to the valence band's top unless they name the conduction band. Where a strain splits either edge, dipoles and slopes take its mean. The barrier is the saddle's energy over the lowest form's, which needn't lie beside it, and leaves out the defect's formation. The migration dipole is the saddle's less the mean over the lowest form's orientations, and a positive migration volume means that pressure raises the barrier. Under biaxial strain the crystal is a film on the named plane with a free face, and under uniaxial stress a bar along the named direction with free sides, both by linear elasticity. Slopes are for the printed orientation under each equivalent plane or direction. The series takes at each sign the one that lowers the energy most, as if the defect could turn, and does so for the form and the saddle separately, so it gives the easiest copy of this hop, which needn't be enough for long-range travel. The barrier's slopes hold only while a strain splits the lowest form's orientations by less than kT.", "notes": ["This charge needn't be the stable one at a given Fermi level."], "host_crystal": {"space_group": "Fd-3m", "a_b_c_Å": {"r²SCAN": [3.56, 3.56, 3.56], "HSE06": [3.546, 3.546, 3.546], "PBEsol": [3.554, 3.554, 3.554]}, "volume_per_atom_Å3": {"r²SCAN": 5.64, "HSE06": 5.57, "PBEsol": 5.61}, "bulk_modulus_GPa": {"r²SCAN": 451, "HSE06": 470, "PBEsol": 450}, "elastic_constants_in_r²SCAN_GPa": {"C11": 1114, "C12": 120, "C44": 588}, "band_gap_eV": {"r²SCAN": 4.36, "HSE06": 5.33, "PBEsol": 4.03}, "gap_under_pressure_meV_per_GPa": {"r²SCAN": 5.2, "HSE06": 5.3, "PBEsol": 5.0}}, "lowest_form": {"charge": 1, "net_spin_μB": 0, "structure_in_r²SCAN": {"point_group_within_0.04_Å": "2", "in_words": "One H lies between the sites, with 2 C at 1.13 Å.", "nearest_atoms_Å": ["H 0.00 0.00 0.00", "C 0.27 -0.92 0.59", "C -0.92 0.27 -0.59"]}, "Bader_charges_and_volumes_in_r²SCAN": "H -0.04 e and 1.9 Å³", "elastic_dipole_eV": {"r²SCAN": [11.4, 11.4, 11.5, -6.4, 6.4, -6.2], "HSE06": [10.1, 10.1, 10.2, -4.6, 4.6, -4.3], "PBEsol": [9.8, 9.8, 9.9, -4.3, 4.3, -4.0]}, "relaxation_volume_Å3": {"r²SCAN": 4.1, "HSE06": 3.5, "PBEsol": 3.5}, "relaxation_volume_with_the_Fermi_level_at_the_conduction_band_Å3": {"r²SCAN": 4.9, "HSE06": 4.3, "PBEsol": 4.3}}, "saddle": {"charge": 1, "net_spin_μB": 0, "structure_in_r²SCAN": {"point_group_within_0.04_Å": "mm2", "in_words": "One H lies between the sites, with 1 C at 1.14 Å and 2 C at 1.35 Å.", "nearest_atoms_Å": ["H 0.00 0.00 0.00", "C 0.00 0.00 -1.14", "C -0.95 -0.95 -0.10", "C 0.95 0.95 -0.10"]}, "Bader_charges_and_volumes_in_r²SCAN": "H +0.27 e and 1.3 Å³", "elastic_dipole_eV": {"r²SCAN": [8.3, 8.3, 8.3, 0.0, 0.0, 2.3], "HSE06": [8.1, 8.1, 7.9, 0.0, 0.0, 2.1], "PBEsol": [8.0, 8.0, 7.7, 0.0, 0.0, 2.0]}, "relaxation_volume_Å3": {"r²SCAN": 2.9, "HSE06": 2.7, "PBEsol": 2.8}, "relaxation_volume_with_the_Fermi_level_at_the_conduction_band_Å3": {"r²SCAN": 3.8, "HSE06": 3.6, "PBEsol": 3.6}}, "hop": {"largest_moves_between_its_ends": "H by (-0.6, -0.6, 0.0) Å", "barrier_eV": {"r²SCAN": 0.2, "HSE06": 0.1, "PBEsol": 0.06}, "migration_dipole_eV": {"r²SCAN": [-3.2, -3.2, -3.1, 0.0, 0.0, 2.3], "HSE06": [-2.1, -2.1, -2.2, 0.0, 0.0, 2.1], "PBEsol": [-1.9, -1.9, -2.1, 0.0, 0.0, 2.0]}, "migration_volume_Å3": {"r²SCAN": -1.1, "HSE06": -0.7, "PBEsol": -0.7}, "slopes_of_the_barrier": {"meV_per_%_of_biaxial_strain": {"(0 0 1), (0 1 0), (1 0 0)": {"r²SCAN": 56, "HSE06": 37, "PBEsol": 35}}, "meV_per_%_of_strain_under_uniaxial_stress": {"[1 1 0]": {"r²SCAN": 4, "HSE06": -3, "PBEsol": -4}, "[1 -1 0]": {"r²SCAN": 52, "HSE06": 39, "PBEsol": 37}, "[1 0 -1], [0 1 1], [1 0 1], [0 1 -1]": {"r²SCAN": 28, "HSE06": 19, "PBEsol": 18}}}, "classical_rates_with_an_assumed_prefactor_of_1e13_per_s": {"at_400_°C": "A method's barrier is under 3 kT, so such a rate doesn't apply.", "at_1000_°C": "A method's barrier is under 3 kT, so such a rate doesn't apply."}}, "agreement_of_the_methods": "Each of the defect's volumes and slopes has 3 methods. Of the 8 that aren't close to zero, they agree on every sign, and their range is a median 22% of the largest size.", "series_in_r²SCAN": {"hydrostatic_pressure": {"volume_change_%": [-1.5, 0.0, 1.5], "pressure_GPa": [6.98, 0.0, -6.57], "lowest_form": {"mean_distance_from_H_to_its_2_nearest_C_Å": [1.132, 1.131, 1.131]}, "saddle": {"mean_distance_from_H_to_its_1_nearest_C_Å": [1.136, 1.136, 1.136]}, "barrier_eV": [0.158, 0.203, 0.252]}, "biaxial_strain_on_(0 0 1)_unless_another_is_named": {"strain_%": [-2.0, -1.0, 0.0, 1.0, 2.0], "stress_GPa": [-26.09, -12.55, 0.0, 11.63, 22.39], "volume_change_per_unit_strain": 1.78, "lowest_form": {"plane": ["(0 0 1)", "(0 0 1)", null, "(0 1 0)", "(0 1 0)"], "mean_distance_from_H_to_its_2_nearest_C_Å": [1.134, 1.132, 1.131, 1.131, 1.132]}, "saddle": {"mean_distance_from_H_to_its_1_nearest_C_Å": [1.14, 1.138, 1.136, 1.134, 1.132]}, "barrier_eV": [0.106, 0.151, 0.203, 0.264, 0.329]}, "uniaxial_stress_along_[1 1 0]_unless_another_is_named": {"strain_%": [-1.0, 0.0, 1.0], "stress_GPa": [-12.31, 0.0, 11.54], "volume_change_per_unit_strain": 0.88, "lowest_form": {"direction": ["[1 0 -1]", null, "[1 0 1]"], "mean_distance_from_H_to_its_2_nearest_C_Å": [1.129, 1.131, 1.13]}, "saddle": {"direction": ["[1 -1 0]", null, "[1 1 0]"], "mean_distance_from_H_to_its_1_nearest_C_Å": [1.134, 1.136, 1.133]}, "barrier_eV": [0.217, 0.203, 0.277]}}, "run_times": ["r²SCAN relaxation and search for lower states of the perfect supercell, in the DFT code (256 atoms): 198 s on 8 vCPUs (AMD EPYC).", "r²SCAN relaxation and search for lower states, in the DFT code (257 atoms): 120 s on 8 vCPUs (AMD EPYC).", "r²SCAN relaxations and searches for lower states under strain of the perfect supercell, in the DFT code, 7 runs (256 atoms): 145 to 320 s each on 8 vCPUs (AMD EPYC).", "r²SCAN relaxations and searches for lower states under strain, in the DFT code (257 atoms): 934 s on 8 vCPUs (AMD EPYC).", "r²SCAN saddle search and search for lower states, in the DFT code (257 atoms): 465 s on 8 vCPUs (AMD EPYC).", "r²SCAN saddle searches and searches for lower states under strain, in the DFT code (257 atoms): 832 s on 8 vCPUs (AMD EPYC).", "HSE06 relaxation and search for lower states of the perfect supercell, in the DFT code (256 atoms): 982 s on 8 vCPUs (AMD EPYC).", "HSE06 relaxation and search for lower states, in the DFT code (257 atoms): 37 s on one H200.", "HSE06 saddle search and search for lower states, in the DFT code (257 atoms): 29 s on one H200.", "PBEsol relaxation and search for lower states of the perfect supercell, in the DFT code (256 atoms): 54 s on 8 vCPUs (AMD EPYC).", "PBEsol relaxation and search for lower states, in the DFT code (257 atoms): 84 s on 8 vCPUs (AMD EPYC).", "PBEsol saddle search and search for lower states, in the DFT code (257 atoms): 75 s on 8 vCPUs (AMD EPYC)."]}